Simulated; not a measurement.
{"formula": "FeZr6Cl14", "space_group": "Cmce", "property": "relaxed structure and formation energy", "method": {"name": "r²SCAN+rVV10", "program": "dft"}, "notes": ["A learned potential took the relaxation's first steps, and DFT finished it. No distortion of lower symmetry was looked for, except any that an order of spins or orbitals brings, so the crystal may be unstable against one.", "The hull is built from a list of measured and predicted phases of these elements, in the same method. Most of those were relaxed by a learned potential and then loosely by DFT, which in a few left the potential's cell as it was.", "In our tests the cohesive energies of 22 transition metals missed by 0.4 eV per atom on average, and a compound carries its elements' errors in proportion.", "A label such as Zr1 counts that element's sites, in the structure's order.", "Our list of phases has no other structure of this formula, so none was compared.", "The gap of a halide in r²SCAN+rVV10 is typically 25 to 35% too narrow, by our tests."], "values": {"formation_energy_eV_per_atom": -2.013, "energy_above_hull_meV_per_atom": 0, "cohesive_energy_eV_per_atom": 4.83, "band_gap_eV": 1.68, "gap_is_direct": false, "least_direct_gap_eV": 1.73, "density_g_per_cm3": 3.4, "volume_Å3_per_atom": 25.6, "magnetic_order": "none", "dimensions_of_bonding": 3, "is_polar": false, "nearest_neighbours_Å": {"Fe–Zr": 2.38, "Zr–Cl": 2.53}, "neighbours": {"Fe": "6 Zr (2 at 2.38 and 4 at 2.43 Å) [octahedron]", "Zr1 and Zr2": "1 Fe at 2.38 to 2.43 Å and 5 Cl at 2.53 to 2.82 Å", "Cl1, Cl4 and Cl5": "2 Zr at 2.53 to 2.56 Å (84° apart)", "Cl2": "2 Zr at 2.63 Å (131° apart)", "Cl3": "3 Zr (2 at 2.63 and 1 at 2.82 Å)"}, "shortest_distances_of_other_pairs_Å": {"Zr–Zr": 3.38}, "lowest_mixture_of_other_formulas": [{"formula": "FeZr6Cl15", "space_group": "Im-3m", "share_of_atoms": 0.698, "formation_energy_eV_per_atom": -2.007, "structure_is_from": "the Materials Project"}, {"formula": "ZrCl2", "space_group": "R3m", "share_of_atoms": 0.286, "formation_energy_eV_per_atom": -2.04, "structure_is_from": "the Materials Project"}, {"formula": "Fe", "share_of_atoms": 0.016}], "energy_above_that_mixture_meV_per_atom": -28}, "structure": {"cell": {"a": 14.314, "b": 12.76, "c": 11.774}, "sites": [["Fe", "4a", 0, 0, 0], ["Zr", "8f", 0, 0.155, 0.1131], ["Zr", "16g", 0.1219, 0.0739, 0.8809], ["Cl", "8d", 0.2536, 0, 0], ["Cl", "8e", 0.25, 0.3401, 0.25], ["Cl", "8f", 0, 0.1571, 0.7398], ["Cl", "16g", 0.1245, 0.0868, 0.2487], ["Cl", "16g", 0.1241, 0.2455, 0.9927]], "relaxed_in": "r²SCAN+rVV10", "before_relaxation": {"source": "a calculated one from the Materials Project", "space_group": "Cmce", "cell": {"a": 14.524, "b": 12.972, "c": 11.85}, "sites": [["Fe", "4a", 0, 0, 0], ["Zr", "8f", 0, 0.1531, 0.1118], ["Zr", "16g", 0.1202, 0.0725, 0.8806], ["Cl", "8d", 0.2494, 0, 0], ["Cl", "8e", 0.25, 0.3471, 0.25], ["Cl", "8f", 0, 0.1575, 0.7418], ["Cl", "16g", 0.1224, 0.0865, 0.2473], ["Cl", "16g", 0.1229, 0.2413, 0.9923]]}}, "notes_on_the_results": {"notes": ["Through its 5 Cl, each Zr shares corners with 6 Zr (Zr–Cl–Zr 83 to 132°). That count leaves out Fe.", "The formation energy is relative to ferromagnetic bcc Fe, ω-Zr (lower in r²SCAN+rVV10 than its usual form) and Cl₂ molecules.", "The relaxed crystal is itself among the listed phases, one from the Materials Project, and the Materials Project or the COD lists a sample in its space group.", "No lower state came from starting with parallel or opposed spins.", "The band gap is indirect, from Γ to the zone-boundary point k = (1, 0, 0). The least direct gap lies at Γ. Here k is in the reciprocal axes of the conventional cell."], "on_the_method": {"known_error": "On compounds with a large volume per atom in our tests, it missed measured formation enthalpies by 0.06 eV per atom and volumes by 1.7% on average. Its competing phases and elements may have used any of our builds. Put on one zero, their energies agreed within 0.13 meV per atom in nine of ten, but about one magnetic run in fifty ended in another state."}}, "run_times": {"relaxation_and_ground_state": ["The learned potential PET-OMat, first guess at the structure, which DFT may not use (42 atoms): 14 s on 4 vCPUs (AMD EPYC).", "r²SCAN+rVV10 single point, 6 runs: from 18 s (42 atoms, 36 k-points) to 92 s (84 atoms, 16 k-points, spin-polarised, light settings) on 16 vCPUs, summing to 5.0 min.", "r²SCAN+rVV10 single point (42 atoms, 8 k-points, light settings): 21 s on 4 vCPUs (AMD EPYC).", "r²SCAN+rVV10 relaxation (42 atoms, 8 k-points, 6 steps): 22 s on 16 vCPUs (AMD EPYC).", "r²SCAN+rVV10 single point with band energies, 2 runs (42 atoms, 8 k-points): 24 s (bands at 16 k-points) and 28 s (bands at 36 k-points) on 16 vCPUs (AMD EPYC).", "Together these used 1.7 vCPU-hours."]}}